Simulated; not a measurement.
{"formula": "C3H8MnN2O6", "space_group": "Pna2_1", "property": "band gap", "method": {"name": "HSE06, without phonons or spin–orbit coupling", "program": "dft"}, "notes": ["Excitations within a partly filled d shell can absorb light far below this gap.", "Coordinates of k are in the reciprocal axes of the conventional cell.", "The remaining notes are on the crystal's structure and ground state.", "r²SCAN+U+rVV10 can choose the wrong magnetic order, or give one to a crystal that really has none."], "caution": "The crystal's structure or ground state is in some doubt; see the notes after the results.", "values": {"band_gap_eV": 5.04, "gap_type": "direct", "valence_top_at": "zone-boundary point k = (0, 0.5, 0.5)", "conduction_bottom_at": "zone-boundary point k = (0, 0.5, 0.5)", "least_direct_gap_eV": 5.04, "sizes_of_the_largest_moments_within_atomic_spheres_μB": {"Mn": 4.29}}, "structure": {"cell": {"a": 8.764, "b": 7.828, "c": 11.585}, "sites": [["N", "4a", 0.0589, 0.0053, 0], ["N", "4a", 0.0917, 0.0023, 0.449], ["H", "4a", 0.0471, 0.5663, 0.9823], ["H", "4a", 0.0707, 0.1254, 0.0377], ["H", "4a", 0.0846, 0.1002, 0.3911], ["H", "4a", 0.0698, 0.9114, 0.0625], ["H", "4a", 0.099, 0.8919, 0.4023], ["H", "4a", 0.144, 0.9872, 0.9386], ["H", "4a", 0.1606, 0.1868, 0.7207], ["H", "4a", 0.226, 0.7376, 0.685], ["Mn", "4a", 0.0354, 0.5009, 0.2307], ["C", "4a", 0.0418, 0.4259, 0.9802], ["C", "4a", 0.1778, 0.796, 0.7634], ["C", "4a", 0.2362, 0.2811, 0.6794], ["O", "4a", 0.0158, 0.3537, 0.8855], ["O", "4a", 0.0623, 0.3469, 0.074], ["O", "4a", 0.0595, 0.7313, 0.806], ["O", "4a", 0.1282, 0.7357, 0.1579], ["O", "4a", 0.1842, 0.4265, 0.6571], ["O", "4a", 0.2544, 0.4244, 0.305]], "relaxed_in": "r²SCAN+U+rVV10 (U = 1.7 eV on Mn)", "starting_structure": "a measured one from the Crystallography Open Database"}, "ground_state": {"method": "r²SCAN+U+rVV10", "program": "dft", "energy_above_hull_meV_per_atom": 177, "band_gap_eV": 3.78, "magnetic_order": "antiferromagnetic"}, "notes_on_the_results": {"notes": ["The valence bands are as high at the zone-boundary point k = (0.5, 0, 0), to within 0.01 eV.", "The conduction bands are as low at a point near k = (0, 0.43, 0.23), to within 0.01 eV.", "The remaining notes are on the crystal's structure and ground state.", "In rougher runs, whose k-points may differ, another magnetic order lies only 2.1 meV per Mn above the one that is given, and has a gap in r²SCAN+U+rVV10 that is about 0.4 eV narrower."], "on_the_method": {"known_error": "We have no test on such salts of divalent manganese, and in our tests on ten ionic halides without moments, to which it gave 4 to 6 eV, HSE06 was 1.1 to 2.6 eV narrower than the measured band gap."}}, "run_times": {"this_property": ["HSE06 single point with band energies (80 atoms, 8 k-points, bands at 6 k-points, spin-polarised): 89 s on 32 vCPUs (AMD EPYC)."]}}